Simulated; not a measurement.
{"title": "SnCl₄(g) → SnCl₃* + Cl*, at two bonded surface atoms (bare Si and bare Si) on otherwise H-covered Si(110)", "sort": "dissociative adsorption", "process": "epitaxy on Si from the vapour, or its doping, pretreatment or contamination", "equation": "SnCl₄(g) → SnCl₃* + Cl*", "surface": "H-covered Si(110): unreconstructed. Each dangling bond bears H, except at the reacting site. The site is two bonded surface atoms (Si and Si), which are bare. What it costs to uncover a site isn't counted. In the equation, * marks a group on the surface.", "molecules": ["tin tetrachloride"], "series": [{"series": "dissociative adsorption, as the reaction changes (crystal: Si; face: (110); cover of the other sites: H; at two bonded surface atoms (bare Si and bare Si))", "what_changes": "the reaction", "here": "SnCl₄(g) → SnCl₃* + Cl*"}, {"series": "dissociative adsorption, as the face changes (reaction: SnCl₄(g) → SnCl₃* + Cl*; crystal: Si; cover of the other sites: H)", "what_changes": "the face", "here": "(110), at two bonded surface atoms (bare Si and bare Si)"}, {"series": "dissociative adsorption, as the crystal changes (reaction: SnCl₄(g) → SnCl₃* + Cl*; face: (110); cover of the other sites: H; site: two bonded surface atoms)", "what_changes": "the crystal", "here": "Si, at two bonded surface atoms (bare Si and bare Si)"}, {"series": "dissociative adsorption, as the site changes (reaction: SnCl₄(g) → SnCl₃* + Cl*; crystal: Si; face: (110); cover of the other sites: H)", "what_changes": "the site", "here": "at two bonded surface atoms (bare Si and bare Si)"}], "method": {"slab": "The slab has 5 atomic layers, and was built at the bulk's r²SCAN+rVV10 lattice constants. Its lowest layer is held, as is the underside's ending of H. The top's reconstruction and cover were chosen, and weren't tested against others. For this record DFT relaxed all but the 24 held atoms of the slab's 82 (Si₆₀H₂₂), in a periodic cell of 11.53 by 10.87 Å at 90° (1.25 nm²) that is 27.5 Å high.", "dft": "Plane-wave PAW DFT in our DFT code, with a cutoff of 510 eV (around which the plane waves fade out), a 2×2 mesh of k-points shifted from Γ by 0.5 and 0.5 of a step, Gaussian smearing of 0.02 eV and a dipole correction. Each gas is one molecule in a box, at the same cutoff. Structures were converged on r²SCAN+rVV10's own forces, to 0.03 eV/Å unless a doubt says otherwise, by our optimiser, in which a learned potential only chooses the next point. Each energy is then a single point with a search for lower electronic states, magnetic ones included. The values in HSE06-D3(BJ), rev-vdW-DF2 and RPBE are such single points on r²SCAN+rVV10's structures, and not those methods' own minima or saddles. RPBE has no dispersion term, so can put a state that dispersion binds, as it does a large adsorbed molecule, far too high.", "search": "Paths were searched with the potential PET-MAD (PET-MAD-S 1.6, learned from r²SCAN without spin), with D3(BJ) added. From 2 choices of reacting atoms it relaxed 80 poses with the bonds half made, tried to climb from 13 of them to saddles, and drove the bonds from 10 other starts, and found 6 paths, repeats included. One of the lowest paths was then tried in DFT. A lower path, or another reaction altogether, may exist. Any barrier between the gas and the path's start wasn't searched for in DFT.", "clusters": "A value “on a cluster” is the slab's in HSE06-D3(BJ), plus the named method's less HSE06-D3(BJ)'s on H12Cl4Si6Sn, which is cut from each structure around the reacting atoms, with H on its 10 cut bonds. A gas is its own cluster. Those runs are our DFT code's, all-electron and scalar-relativistic, with the functionals in x2c-TZVPPall with added diffuse functions, and with no counterpoise correction. CCSD(T) is on restricted Hartree–Fock orbitals, with a frozen core and frozen natural orbitals, in x2c-TZVPPall, and MP2 adds the step to x2c-QZVPPall with diffuse functions, without extrapolating. Whatever the cluster leaves out, such as most of a molecule's binding by dispersion, stays the hybrid's. As a test of the cut, the change from r²SCAN+rVV10 to HSE06-D3(BJ) in the reaction energy differs by 0.08 eV between cluster and slab, or 3% of that value.", "zero_point_terms": "They are harmonic, from the vibrations of 13 atoms at and around the reacting bonds, with all the others held. Each is for r²SCAN+rVV10's own states, and needn't suit a method whose value is between others.", "warnings": "The optimiser's points go through the program's interface for dynamics, which can warn of a trajectory's energy whenever the search jumps to an unrelated structure. A real change of electronic state at a given structure shows against its single point, and is then listed as a doubt."}, "known_errors": ["This sort of step missed our check against measurements. Against 3 measured activation energies of hydrides' and HCl's sticking on Si(001) and Ge(001), with zero-point terms added and the lowest of our mechanisms for each, r²SCAN+rVV10 was off by 0.33 eV on average (98% of their mean size), and too low in each. On the same structures the error was 0.26 eV (77%) in HSE06-D3(BJ), 0.21 eV (62%) in rev-vdW-DF2, 0.19 eV (57%) in RPBE. An apparent activation energy of sticking is only a rough measure of the saddle's energy from the gas.", "In 94 random steps of this kind, a second search with two to four times the tries found a path more than 0.1 eV lower, or one with no barrier, in 6, where barriers averaged 1.0 eV. Six slower ones hadn't ended, and neither search can find a mechanism that wasn't among its routes.", "On our structures, mostly of non-metals, VASP's single points repeated 133 of r²SCAN+rVV10's barriers to 0.008 eV on average (1% of their mean size), and 159 reaction energies to 0.012 eV (1%). A finer k-mesh moved such values by under 0.01 eV on average (under 1%), and by 0.17 eV at most.", "Energies are electronic ones, extrapolated to no smearing, with no zero-point, thermal or entropy terms and no spin–orbit coupling. They hold for this slab and coverage, and the slab's size wasn't varied for this case."], "reacting_bonds": {"site_and_mechanism": "SnCl₃ goes to a surface Si atom and Cl to the other", "bonds_to_form": ["Sn83–Si2", "Cl84–Si5"], "bonds_to_break": ["Sn83–Cl84"]}, "outcome": "No barrier was found along this path. DFT followed it downhill to the reacted state. It starts 0.37 eV below the reactants apart, with the gas's nearest atom 3.3 Å from one of the surface's.", "values": [{"quantity": "barrier from the path's start to its end", "definition": "No saddle was found, in r²SCAN+rVV10. The other methods didn't test that.", "eV": {"r²SCAN+rVV10": 0.0}}, {"quantity": "reaction energy", "definition": "The energy of the path's end less that of the reactants apart. It's negative where the step releases energy. The product is the minimum in which this path ends, and may not be the lowest.", "eV": {"r²SCAN+rVV10": -3.17, "CCSD(T) on a cluster": -3.26, "HSE06-D3(BJ)": -3.38, "rev-vdW-DF2": -2.99, "RPBE": -1.89, "ωB97M-V on a cluster": -3.31}, "agreement": "The slab's 3 methods with dispersion agree on the sign, and span 0.39 eV, or 12% of r²SCAN+rVV10's value. RPBE, without dispersion, has the same sign as r²SCAN+rVV10.", "zero_point_term_to_add_eV": {"r²SCAN+rVV10": 0.05}}], "states": {"about": "All of these are r²SCAN+rVV10's, unless a key names another method. An atom's number is its place in the cell, and a bonded neighbour is any atom within about 1.3 times the sum of the covalent radii, which at a saddle can be a mere contact. Energies count from the surface before the step, with any arriving gas far away. Stiff vibrations are the harmonic ones above 1300 cm⁻¹, of the atoms around the reacting bonds alone. Bader's charges are left out where their basins were doubtful, and on a slab with covalent bonds between like atoms, where their signs can mislead. Löwdin's are on another scale, and are too positive by the electrons that their orbitals miss, as their mean shows. A slab's gap and edges are those of the whole thin slab at its k-points, surface states and underside included, so they aren't the material's own. Those points omit Γ, so they can overstate even the slab's gap, and serve only to compare states. Where a molecule has no bound empty level, its LUMO is a state of its box. The dipole is the whole cell's, and is positive where its positive end is on top.", "in_order": [{"state": "the surface before the step", "is": "a minimum", "stiff_vibrations_per_cm": [2136, 2160], "bonded_neighbours_Å": {"Si2": "Si5 2.28, Si4 2.37, Si14 2.41", "Si5": "Si2 2.28, Si17 2.32, Si3 2.34"}, "loewdin_charges_e": {"Si2": -0.14, "Si5": 0.22, "mean of all atoms": 0.04}, "gap_eV": {"r²SCAN+rVV10": 1.0, "HSE06-D3(BJ)": 1.41}, "band_edges_from_the_vacuum_eV": {"r²SCAN+rVV10": {"highest_filled": -5.14, "lowest_empty": -4.15}, "HSE06-D3(BJ)": {"highest_filled": -5.35, "lowest_empty": -3.94}}, "dipole_e_Å": -0.07}, {"state": "the arriving gas", "is": "a molecule of SnCl₄", "lengths_Å": {"Sn83–Cl84": 2.29}, "bonded_neighbours_Å": {"Sn83": "Cl84 2.29, Cl87 2.30, Cl85 2.30, Cl86 2.30", "Cl84": "Sn83 2.29"}, "loewdin_charges_e": {"Sn83": 1.33, "Cl84": -0.27, "mean of all atoms": 0.05}, "homo_lumo_gap_eV": {"r²SCAN+rVV10": 4.75, "HSE06-D3(BJ)": 5.72}}, {"state": "the path's start", "is": "no minimum, but the point from which DFT's free relaxation began, as the potential's search placed it", "energy_eV": -0.37, "lengths_Å": {"Sn83–Si2": 4.21, "Cl84–Si5": 4.04, "Sn83–Cl84": 2.3}}, {"state": "the path's end", "is": "a minimum", "energy_eV": -3.17, "lengths_Å": {"Sn83–Si2": 2.64, "Cl84–Si5": 2.08, "Sn83–Cl84": 4.02}, "stiff_vibrations_per_cm": [2183, 2189], "bonded_neighbours_Å": {"Si2": "Si5 2.35, Si4 2.35, Si14 2.36, Sn83 2.64", "Si5": "Cl84 2.08, Si3 2.35, Si2 2.35, Si17 2.36", "Sn83": "Cl85 2.34, Cl86 2.34, Cl87 2.34, Si2 2.64", "Cl84": "Si5 2.08"}, "loewdin_charges_e": {"Si2": -0.04, "Si5": 0.38, "Sn83": 1.0, "Cl84": -0.22, "mean of all atoms": 0.04}, "gap_eV": {"r²SCAN+rVV10": 2.01, "HSE06-D3(BJ)": 2.44}, "dipole_e_Å": -0.71}]}, "structures": {"about": "Positions in Å of the reacting groups and the atoms that hold them, with the vacuum along +z. The slab is periodic in its plane, so two bonded atoms may be printed a cell apart. The minima and saddles are r²SCAN+rVV10's.", "the path's start": "Si2 3.77 1.16 15.20; Si3 7.65 1.34 14.82; Si4 1.97 2.67 14.87; Si5 5.58 2.35 14.46; Si14 3.89 0.04 13.06; Si17 5.74 4.13 12.97; Sn83 4.26 1.67 19.35; Cl84 4.90 3.59 18.25; Cl85 5.68 -0.06 18.86; Cl86 4.40 2.09 21.61; Cl87 2.08 1.15 18.86", "the path's end": "Si2 3.85 1.36 14.86; Si3 7.72 1.34 14.87; Si4 1.92 2.72 14.90; Si5 5.79 2.68 14.85; Si14 3.85 -0.05 12.97; Si17 5.76 4.09 12.97; Sn83 3.93 0.36 17.30; Cl84 5.72 3.88 16.55; Cl85 5.95 0.81 18.39; Cl86 2.30 1.54 18.49; Cl87 3.60 -1.84 18.05"}, "run_times": ["relaxations with the learned potential PET-MAD and D3(BJ) (82 atoms): 29 s on 8 vCPUs (AMD EPYC).", "search for the step's paths with the learned potential PET-MAD and D3(BJ) (87 atoms): 2,475 s on 16 vCPUs (AMD EPYC).", "r²SCAN+rVV10 relaxation in our DFT code, with the learned potential PET-MAD choosing the steps, 3 runs (82 to 87 atoms): 39 to 239 s each on 16 vCPUs (AMD EPYC, Intel Xeon).", "r²SCAN+rVV10 single point in our DFT code, with a search for lower electronic states, 5 runs (82 to 87 atoms): 81 to 127 s each on 16 vCPUs (AMD EPYC).", "r²SCAN+rVV10 relaxation of a molecule in our DFT code, with the learned potential PET-MAD choosing the steps (5 atoms): 12 s on 8 vCPUs (AMD EPYC).", "r²SCAN+rVV10 single point of a molecule in our DFT code, with a search for lower electronic states (5 atoms): 16 s on 8 vCPUs (AMD EPYC).", "r²SCAN+rVV10 search for saddles and their ends in our DFT code, with the learned potential PET-MAD choosing the steps (87 atoms): 564 s on 16 vCPUs (Intel Xeon).", "rev-vdW-DF2 single point of a molecule in our DFT code, with a search for lower electronic states (5 atoms): 15 s on 8 vCPUs (AMD EPYC).", "RPBE single point of a molecule in our DFT code, with a search for lower electronic states (5 atoms): 8 s on 8 vCPUs (AMD EPYC).", "HSE06-D3(BJ) single point of a molecule in our DFT code, with a search for lower electronic states (5 atoms): 21 s on 8 vCPUs (AMD EPYC).", "rev-vdW-DF2 single point in our DFT code, with a search for lower electronic states, 2 runs (82 to 87 atoms): 45 to 47 s each on 16 vCPUs (AMD EPYC).", "RPBE single point in our DFT code, with a search for lower electronic states, 2 runs (82 to 87 atoms): 38 to 48 s each on 16 vCPUs (AMD EPYC).", "HSE06-D3(BJ) single point in our DFT code, with a search for lower electronic states, 2 runs (82 to 87 atoms): 13 to 17 s each on one H200.", "r²SCAN+rVV10 force constants by finite differences in our DFT code, 2 runs (82 to 87 atoms): 237 to 717 s each on 16 vCPUs (AMD EPYC).", "r²SCAN+rVV10 force constants by finite differences in our DFT code (5 atoms): 138 s on 8 vCPUs (AMD EPYC).", "single points of a molecule or a capped cluster in HSE06-D3(BJ), ωB97M-V, r²SCAN+rVV10, in a triple-zeta basis, in our DFT code, 3 runs (5 to 23 atoms): 7 to 39 s each on 8 vCPUs (AMD EPYC).", "CCSD(T) of a molecule or a capped cluster in a triple-zeta basis, with MP2 in a quadruple-zeta one, in our DFT code, 2 runs (5 to 18 atoms): 30 to 57 s each on 16 vCPUs (AMD EPYC).", "CCSD(T) of a molecule or a capped cluster in a triple-zeta basis, with MP2 in a quadruple-zeta one, in our DFT code (23 atoms): 201 s on 32 vCPUs (Intel Xeon)."]}